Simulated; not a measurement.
{"series": "Responses to fields and strains: Al0.75Sc0.25N with n Lu on cation sites, in a cell of 48 formula units, stress-free", "what_changes": "the number n", "about": "These values are gathered from the members' own records, and the series may have further members that aren't given here. A pair of members is compared in the methods that have both. The methods disagree on it if two put it in opposite orders, each by more than any stated margin, and it's otherwise too close to tell if one is within that margin. Signs are counted likewise. A percentage is null where the mean size is within the margin. Agreement between methods doesn't show that they're right.", "quantities": [{"quantity": "the wurtzite phase's static permittivity along c", "methods_and_checks": ["DFT, for one domain at 0 K, from structures that the learned potential PET-MAD proposed. Each functional has its own relaxations. Against measurements, the static permittivity of stress-free cells in r²SCAN+rVV10 had errors of −35 to +15% (9 values) in AlN and its alloys."], "members": [{"member": "n = 0 (Al36Sc12N48)", "r²SCAN+rVV10": 11.97, "r²SCAN": 11.98, "PBEsol": 12.8, "LDA": 12.58, "HSE06": 11.86}, {"member": "n = 1 (Al35Sc12LuN48)", "r²SCAN+rVV10": 12.11, "r²SCAN": 12.12, "PBEsol": 12.96, "LDA": 12.74, "HSE06": 12.0}, {"member": "n = 2 (Al34Sc12Lu2N48)", "r²SCAN+rVV10": 12.31, "r²SCAN": 12.33, "PBEsol": 13.18, "LDA": 12.96, "HSE06": 12.22}, {"member": "n = 4 (Al32Sc12Lu4N48)", "r²SCAN+rVV10": 12.94, "r²SCAN": 12.95, "PBEsol": 13.86, "LDA": 13.65, "HSE06": 12.85}, {"member": "n = 6 (Al30Sc12Lu6N48)", "r²SCAN+rVV10": 13.78, "r²SCAN": 13.75, "PBEsol": 14.81, "LDA": 14.65, "HSE06": 13.67}], "agreement": {"margin": 0.05, "all methods": {"on_each_member's_sign": {"agree": 5, "disagree": 0}, "on_each_pair's_order": {"agree": 10, "disagree": 0}}, "r²SCAN against r²SCAN+rVV10": {"on_each_member's_sign": {"agree": 5, "disagree": 0}, "on_each_pair's_order": {"agree": 10, "disagree": 0}, "mean_difference": 0.004, "mean_absolute_difference_as_percent_of_the_mean_size": 0.1, "mean_absolute_difference_in_changes_between_members_as_percent_of_their_mean_size": 2.2}, "PBEsol against r²SCAN+rVV10": {"on_each_member's_sign": {"agree": 5, "disagree": 0}, "on_each_pair's_order": {"agree": 10, "disagree": 0}, "mean_difference": 0.9, "mean_absolute_difference_as_percent_of_the_mean_size": 7.1, "mean_absolute_difference_in_changes_between_members_as_percent_of_their_mean_size": 10.6}, "LDA against r²SCAN+rVV10": {"on_each_member's_sign": {"agree": 5, "disagree": 0}, "on_each_pair's_order": {"agree": 10, "disagree": 0}, "mean_difference": 0.694, "mean_absolute_difference_as_percent_of_the_mean_size": 5.5, "mean_absolute_difference_in_changes_between_members_as_percent_of_their_mean_size": 13.5}, "HSE06 against r²SCAN+rVV10": {"on_each_member's_sign": {"agree": 5, "disagree": 0}, "on_each_pair's_order": {"agree": 10, "disagree": 0}, "mean_difference": -0.102, "mean_absolute_difference_as_percent_of_the_mean_size": 0.8, "mean_absolute_difference_in_changes_between_members_as_percent_of_their_mean_size": 1.3}}}, {"quantity": "the wurtzite phase's e33, in C/m²", "methods_and_checks": ["DFT, for one domain at 0 K, from structures that the learned potential PET-MAD proposed. Each functional has its own relaxations. Against measurements, the constants e of stress-free cells in r²SCAN+rVV10 had errors of −13 to +24% (14 values) in AlN and its alloys."], "members": [{"member": "n = 0 (Al36Sc12N48)", "r²SCAN+rVV10": 2.25, "r²SCAN": 2.17, "PBEsol": 2.36, "LDA": 2.49, "HSE06": 2.27}, {"member": "n = 1 (Al35Sc12LuN48)", "r²SCAN+rVV10": 2.24, "r²SCAN": 2.16, "PBEsol": 2.36, "LDA": 2.48, "HSE06": 2.25}, {"member": "n = 2 (Al34Sc12Lu2N48)", "r²SCAN+rVV10": 2.26, "r²SCAN": 2.19, "PBEsol": 2.39, "LDA": 2.52, "HSE06": 2.28}, {"member": "n = 4 (Al32Sc12Lu4N48)", "r²SCAN+rVV10": 2.4, "r²SCAN": 2.32, "PBEsol": 2.55, "LDA": 2.68, "HSE06": 2.42}, {"member": "n = 6 (Al30Sc12Lu6N48)", "r²SCAN+rVV10": 2.64, "r²SCAN": 2.54, "PBEsol": 2.82, "LDA": 2.96, "HSE06": 2.64}], "agreement": {"margin": 0.015, "all methods": {"on_each_member's_sign": {"agree": 5, "disagree": 0}, "on_each_pair's_order": {"agree": 8, "disagree": 0, "too_close_to_tell": 2}}, "r²SCAN against r²SCAN+rVV10": {"on_each_member's_sign": {"agree": 5, "disagree": 0}, "on_each_pair's_order": {"agree": 8, "disagree": 0, "too_close_to_tell": 2}, "mean_difference": -0.082, "mean_absolute_difference_as_percent_of_the_mean_size": 3.5, "mean_absolute_difference_in_changes_between_members_as_percent_of_their_mean_size": 6.3}, "PBEsol against r²SCAN+rVV10": {"on_each_member's_sign": {"agree": 5, "disagree": 0}, "on_each_pair's_order": {"agree": 8, "disagree": 0, "too_close_to_tell": 2}, "mean_difference": 0.138, "mean_absolute_difference_as_percent_of_the_mean_size": 5.9, "mean_absolute_difference_in_changes_between_members_as_percent_of_their_mean_size": 17.9}, "LDA against r²SCAN+rVV10": {"on_each_member's_sign": {"agree": 5, "disagree": 0}, "on_each_pair's_order": {"agree": 8, "disagree": 0, "too_close_to_tell": 2}, "mean_difference": 0.268, "mean_absolute_difference_as_percent_of_the_mean_size": 11.4, "mean_absolute_difference_in_changes_between_members_as_percent_of_their_mean_size": 21.1}, "HSE06 against r²SCAN+rVV10": {"on_each_member's_sign": {"agree": 5, "disagree": 0}, "on_each_pair's_order": {"agree": 8, "disagree": 0, "too_close_to_tell": 2}, "mean_difference": 0.014, "mean_absolute_difference_as_percent_of_the_mean_size": 0.6, "mean_absolute_difference_in_changes_between_members_as_percent_of_their_mean_size": 5.3}}}, {"quantity": "the wurtzite phase's d33 with its plane clamped, in pm/V", "methods_and_checks": ["DFT, for one domain at 0 K, from structures that the learned potential PET-MAD proposed. Each functional has its own relaxations. Against measurements, the constants d of stress-free cells in r²SCAN+rVV10 had errors of −22 to +28% (9 values) in AlN and its alloys."], "members": [{"member": "n = 0 (Al36Sc12N48)", "r²SCAN+rVV10": 9.06, "r²SCAN": 8.66, "PBEsol": 10.55, "LDA": 10.84, "HSE06": 9.2}, {"member": "n = 1 (Al35Sc12LuN48)", "r²SCAN+rVV10": 9.13, "r²SCAN": 8.75, "PBEsol": 10.66, "LDA": 10.93, "HSE06": 9.26}, {"member": "n = 2 (Al34Sc12Lu2N48)", "r²SCAN+rVV10": 9.48, "r²SCAN": 9.09, "PBEsol": 11.17, "LDA": 11.45, "HSE06": 9.66}, {"member": "n = 4 (Al32Sc12Lu4N48)", "r²SCAN+rVV10": 10.82, "r²SCAN": 10.37, "PBEsol": 12.83, "LDA": 13.1, "HSE06": 10.99}, {"member": "n = 6 (Al30Sc12Lu6N48)", "r²SCAN+rVV10": 13.24, "r²SCAN": 12.62, "PBEsol": 15.86, "LDA": 16.22, "HSE06": 13.35}], "agreement": {"margin": 0.05, "all methods": {"on_each_member's_sign": {"agree": 5, "disagree": 0}, "on_each_pair's_order": {"agree": 10, "disagree": 0}}, "r²SCAN against r²SCAN+rVV10": {"on_each_member's_sign": {"agree": 5, "disagree": 0}, "on_each_pair's_order": {"agree": 10, "disagree": 0}, "mean_difference": -0.448, "mean_absolute_difference_as_percent_of_the_mean_size": 4.3, "mean_absolute_difference_in_changes_between_members_as_percent_of_their_mean_size": 5.4}, "PBEsol against r²SCAN+rVV10": {"on_each_member's_sign": {"agree": 5, "disagree": 0}, "on_each_pair's_order": {"agree": 10, "disagree": 0}, "mean_difference": 1.87, "mean_absolute_difference_as_percent_of_the_mean_size": 18.1, "mean_absolute_difference_in_changes_between_members_as_percent_of_their_mean_size": 27.3}, "LDA against r²SCAN+rVV10": {"on_each_member's_sign": {"agree": 5, "disagree": 0}, "on_each_pair's_order": {"agree": 10, "disagree": 0}, "mean_difference": 2.16, "mean_absolute_difference_as_percent_of_the_mean_size": 20.9, "mean_absolute_difference_in_changes_between_members_as_percent_of_their_mean_size": 28.7}, "HSE06 against r²SCAN+rVV10": {"on_each_member's_sign": {"agree": 5, "disagree": 0}, "on_each_pair's_order": {"agree": 10, "disagree": 0}, "mean_difference": 0.146, "mean_absolute_difference_as_percent_of_the_mean_size": 1.4, "mean_absolute_difference_in_changes_between_members_as_percent_of_their_mean_size": 1.8}}}, {"quantity": "the wurtzite phase's thickness coupling kt², in %", "methods_and_checks": ["DFT, for one domain at 0 K, from structures that the learned potential PET-MAD proposed. Each functional has its own relaxations. Against measurements, the coupling of stress-free cells in r²SCAN+rVV10 had errors of −4 to +94% (7 values) in AlN and its alloys."], "members": [{"member": "n = 0 (Al36Sc12N48)", "r²SCAN+rVV10": 16.1, "r²SCAN": 15.0, "PBEsol": 18.0, "LDA": 19.5, "HSE06": 16.6}, {"member": "n = 1 (Al35Sc12LuN48)", "r²SCAN+rVV10": 16.0, "r²SCAN": 15.0, "PBEsol": 18.0, "LDA": 19.4, "HSE06": 16.4}, {"member": "n = 2 (Al34Sc12Lu2N48)", "r²SCAN+rVV10": 16.4, "r²SCAN": 15.4, "PBEsol": 18.6, "LDA": 20.1, "HSE06": 16.9}, {"member": "n = 4 (Al32Sc12Lu4N48)", "r²SCAN+rVV10": 18.5, "r²SCAN": 17.4, "PBEsol": 21.0, "LDA": 22.5, "HSE06": 18.9}, {"member": "n = 6 (Al30Sc12Lu6N48)", "r²SCAN+rVV10": 22.3, "r²SCAN": 20.9, "PBEsol": 25.4, "LDA": 27.0, "HSE06": 22.6}], "agreement": {"margin": 0.15, "all methods": {"on_each_member's_sign": {"agree": 5, "disagree": 0}, "on_each_pair's_order": {"agree": 9, "disagree": 0, "too_close_to_tell": 1}}, "r²SCAN against r²SCAN+rVV10": {"on_each_member's_sign": {"agree": 5, "disagree": 0}, "on_each_pair's_order": {"agree": 9, "disagree": 0, "too_close_to_tell": 1}, "mean_difference": -1.12, "mean_absolute_difference_as_percent_of_the_mean_size": 6.3, "mean_absolute_difference_in_changes_between_members_as_percent_of_their_mean_size": 6.0}, "PBEsol against r²SCAN+rVV10": {"on_each_member's_sign": {"agree": 5, "disagree": 0}, "on_each_pair's_order": {"agree": 9, "disagree": 0, "too_close_to_tell": 1}, "mean_difference": 2.34, "mean_absolute_difference_as_percent_of_the_mean_size": 13.1, "mean_absolute_difference_in_changes_between_members_as_percent_of_their_mean_size": 19.3}, "LDA against r²SCAN+rVV10": {"on_each_member's_sign": {"agree": 5, "disagree": 0}, "on_each_pair's_order": {"agree": 9, "disagree": 0, "too_close_to_tell": 1}, "mean_difference": 3.84, "mean_absolute_difference_as_percent_of_the_mean_size": 21.5, "mean_absolute_difference_in_changes_between_members_as_percent_of_their_mean_size": 21.3}, "HSE06 against r²SCAN+rVV10": {"on_each_member's_sign": {"agree": 5, "disagree": 0}, "on_each_pair's_order": {"agree": 9, "disagree": 0, "too_close_to_tell": 1}, "mean_difference": 0.42, "mean_absolute_difference_as_percent_of_the_mean_size": 2.4, "mean_absolute_difference_in_changes_between_members_as_percent_of_their_mean_size": 3.3}}}, {"quantity": "the wurtzite phase's C33, in GPa", "methods_and_checks": ["DFT, for one domain at 0 K, from structures that the learned potential PET-MAD proposed. Each functional has its own relaxations. Against measurements, the stiffness of stress-free cells in r²SCAN+rVV10 had errors of −16 to +14% (19 values) in AlN and its alloys."], "members": [{"member": "n = 0 (Al36Sc12N48)", "r²SCAN+rVV10": 248.0, "r²SCAN": 251.0, "PBEsol": 224.0, "LDA": 230.0, "HSE06": 246.0}, {"member": "n = 1 (Al35Sc12LuN48)", "r²SCAN+rVV10": 245.0, "r²SCAN": 247.0, "PBEsol": 221.0, "LDA": 227.0, "HSE06": 243.0}, {"member": "n = 2 (Al34Sc12Lu2N48)", "r²SCAN+rVV10": 239.0, "r²SCAN": 241.0, "PBEsol": 214.0, "LDA": 220.0, "HSE06": 236.0}, {"member": "n = 4 (Al32Sc12Lu4N48)", "r²SCAN+rVV10": 222.0, "r²SCAN": 224.0, "PBEsol": 199.0, "LDA": 204.0, "HSE06": 220.0}, {"member": "n = 6 (Al30Sc12Lu6N48)", "r²SCAN+rVV10": 200.0, "r²SCAN": 202.0, "PBEsol": 178.0, "LDA": 183.0, "HSE06": 198.0}], "agreement": {"margin": 1.5, "all methods": {"on_each_member's_sign": {"agree": 5, "disagree": 0}, "on_each_pair's_order": {"agree": 10, "disagree": 0}}, "r²SCAN against r²SCAN+rVV10": {"on_each_member's_sign": {"agree": 5, "disagree": 0}, "on_each_pair's_order": {"agree": 10, "disagree": 0}, "mean_difference": 2.2, "mean_absolute_difference_as_percent_of_the_mean_size": 1.0, "mean_absolute_difference_in_changes_between_members_as_percent_of_their_mean_size": 1.7}, "PBEsol against r²SCAN+rVV10": {"on_each_member's_sign": {"agree": 5, "disagree": 0}, "on_each_pair's_order": {"agree": 10, "disagree": 0}, "mean_difference": -23.6, "mean_absolute_difference_as_percent_of_the_mean_size": 10.2, "mean_absolute_difference_in_changes_between_members_as_percent_of_their_mean_size": 5.9}, "LDA against r²SCAN+rVV10": {"on_each_member's_sign": {"agree": 5, "disagree": 0}, "on_each_pair's_order": {"agree": 10, "disagree": 0}, "mean_difference": -18.0, "mean_absolute_difference_as_percent_of_the_mean_size": 7.8, "mean_absolute_difference_in_changes_between_members_as_percent_of_their_mean_size": 3.4}, "HSE06 against r²SCAN+rVV10": {"on_each_member's_sign": {"agree": 5, "disagree": 0}, "on_each_pair's_order": {"agree": 10, "disagree": 0}, "mean_difference": -2.2, "mean_absolute_difference_as_percent_of_the_mean_size": 1.0, "mean_absolute_difference_in_changes_between_members_as_percent_of_their_mean_size": 1.7}}}]}